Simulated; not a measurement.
{"formula": "Cu2CrS4", "space_group": "I-42m", "property": "Pockels effect", "method": {"name": "r²SCAN perturbation theory for χ⁽²⁾, the Raman tensors and the Born charges, and r²SCAN+rVV10 finite displacements for the vibrations at Γ, in a clamped cell at 0 K and at low optical frequency", "program": "The DFT code, with our own scripts for combining those by Veithen, Gonze and Ghosez's formula", "known_error": "In our tests on three crystals whose gaps in r²SCAN are under 1.5 eV, CdSe's r was 0.9 times the measured one, GaAs's 1.4 times, and CuCl's had the wrong sign."}, "notes": ["r is in Voigt's notation, with x, y and z along a, b and c. Symmetry gives the entries that aren't listed, and all change sign in the inverted crystal.", "Each largest value is over all polarisations of the light and directions of the field. The field's sense, which isn't given, is the one that makes r positive, and its parts' signs follow that.", "A field E changes the refractive index n by −n³rE/2.", "Copper's filled 3d levels lie too high in r²SCAN, which often makes the gap far too narrow, so the electrons' response may be several times too large.", "The remaining notes are on the crystal's structure and ground state.", "r²SCAN+rVV10 puts Cu's and Ag's filled d levels too high, so such a compound's gap is typically 0.6 to 1.1 eV too narrow, and can close."], "structure": {"cell": {"a": 5.217, "c": 9.947}, "sites": [["Cu", "4c", 0, 0.5, 0], ["Cr", "2a", 0, 0, 0], ["S", "8i", 0.2299, 0.2299, 0.1286]], "relaxed_in": "r²SCAN+rVV10", "starting_structure": "a guess, made by putting other elements into another crystal's structure, and relaxing or resizing it with learned potentials"}, "values": {"largest_r_pm_per_V": 5.8, "largest_n3r_pm_per_V": 149, "largest_n3r_over_the_permittivity_along_the_field_pm_per_V": 17.3, "of_the_largest_r": {"light_polarised": "at θ = 49° from z and φ = 45° from x", "field": "at θ = 67° from z and φ = 45° from x", "electrons_part_pm_per_V": 6.45, "ions_part_pm_per_V": -0.65, "clamped_permittivity_along_the_field": 10.2, "vibrations_that_give_most": [{"frequency_cm-1": 319, "part_pm_per_V": -0.35, "kinetic_energy": "82% on S and 11% on Cu"}, {"frequency_cm-1": 477, "part_pm_per_V": -0.17, "kinetic_energy": "53% on Cr and 44% on S"}, {"frequency_cm-1": 248, "part_pm_per_V": -0.11, "kinetic_energy": "54% on S, 27% on Cu and 18% on Cr"}]}, "of_the_largest_n3r": {"light_polarised": "at θ = 60° from z and φ = 45° from x", "field": "at θ = 58° from z and φ = 45° from x", "refractive_index": 3.004, "r_pm_per_V": 5.51, "electrons_part_pm_per_V": 6.08, "ions_part_pm_per_V": -0.58, "vibrations_that_give_most": [{"frequency_cm-1": 319, "part_pm_per_V": -0.28, "kinetic_energy": "82% on S and 11% on Cu"}, {"frequency_cm-1": 162, "part_pm_per_V": -0.14, "kinetic_energy": "41% on S, 37% on Cr and 22% on Cu"}]}, "of_the_largest_n3r_over_the_permittivity": {"light_polarised": "at θ = 76° from z and φ = 45° from x", "field": "at θ = 18° from z and φ = 45° from x", "refractive_index": 3.125, "r_pm_per_V": 4.28, "electrons_part_pm_per_V": 4.61, "ions_part_pm_per_V": -0.33, "clamped_permittivity_along_the_field": 7.54, "vibrations_that_give_most": [{"frequency_cm-1": 162, "part_pm_per_V": -0.3, "kinetic_energy": "41% on S, 37% on Cr and 22% on Cu"}, {"frequency_cm-1": 478, "part_pm_per_V": 0.1, "kinetic_energy": "54% on S and 44% on Cr"}]}, "r_pm_per_V": {"r41": -5.41, "r63": -3.91}, "electrons_parts_pm_per_V": {"r41": -6.05, "r63": -4.18}, "ions_parts_pm_per_V": {"r41": 0.65, "r63": 0.27}, "refractive_indices_for_light_polarised": {"across c": 3.164, "along c": 2.629}}, "ground_state": {"method": "r²SCAN+rVV10", "program": "dft", "energy_above_hull_meV_per_atom": 146, "magnetic_order": "none"}, "notes_on_the_results": {"notes": ["The electrons' response keeps r²SCAN's own gap, which is about 0.6 eV on its k-mesh, though a mesh can miss the band edges. The cell is clamped, as above its acoustic resonances, so the part that a piezoelectric strain adds is left out."]}, "run_times": {"this_property": ["r²SCAN DFPT Raman tensors and χ⁽²⁾ with their ground state (7 atoms, 5×5×5 k-mesh, 7×7×7 k-mesh for the density and further k-points of its own for the field's response): 50 s on 16 vCPUs (AMD EPYC).", "r²SCAN+rVV10 finite-difference Γ-point phonons with their ground state (7 atoms, 288 k-points): 43 s on 16 vCPUs (Intel Xeon).", "r²SCAN DFPT permittivity and Born charges with their ground state (7 atoms, 288 k-points, further k-points of its own for the field's response): 15 s on 16 vCPUs (AMD EPYC).", "Together these used 29 vCPU-minutes."]}}